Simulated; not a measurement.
{"formula": "Ag5BiS4", "space_group": "Pmmn", "property": "effective masses", "method": {"name": "r²SCAN without spin–orbit coupling or phonons, as the bare bands' conductivity masses, averaged over each edge's carriers at 300 K", "program": "The DFT code and BoltzTraP2 26.3.1"}, "notes": ["A carrier's mass is the harmonic mean over directions.", "The distance to the next band is the least at one k-point, among the states within 0.1 eV of the edge.", "Spin–orbit coupling on its heavy atoms can change the masses markedly.", "Coordinates of k are in the reciprocal axes of the conventional cell.", "The remaining notes are on the crystal's structure and ground state.", "The ground state's band edges weren't searched for again with spin–orbit coupling, so its gap with that may be too wide. The ground state's two gaps alone don't show whether spin–orbit coupling has inverted the bands.", "r²SCAN puts Cu's and Ag's filled d levels too high, so such a compound's gap is typically 0.6 to 1.1 eV too narrow, and can close."], "caution": "Some of these results are doubtful; see the notes after them.", "values": {"electron_mass_mₑ": 0.26, "electron_masses_by_direction_mₑ": {"along b": 0.17, "along c": 0.24, "along a": 0.63}, "electron_density_of_states_mass_mₑ": 0.28, "effective_density_of_conduction_states_at_300_K_per_cm3": 3.7e+18, "conduction_bottom_at": "Γ", "distance_to_the_next_conduction_band_eV": 0.66, "hole_mass_mₑ": 0.55, "hole_masses_by_direction_mₑ": {"along a": 0.21, "along b": 2.3, "along c": 3.8}, "hole_density_of_states_mass_mₑ": 1.3, "effective_density_of_valence_states_at_300_K_per_cm3": 3.5e+19, "valence_top_at": "zone-boundary point k = (0, 0, 0.5)", "distance_to_the_next_valence_band_eV": 0.29}, "structure": {"origin_choice": 2, "cell": {"a": 8.278, "b": 9.642, "c": 5.433}, "sites": [["Ag", "2a", 0.25, 0.25, 0.2425], ["Ag", "8g", 0.0666, 0.5402, 0.2577], ["Bi", "2b", 0.25, 0.75, 0.8455], ["S", "4e", 0.25, 0.0418, 0.9114], ["S", "4f", 0.5192, 0.25, 0.4769]], "relaxed_in": "r²SCAN", "starting_structure": "a calculated one from the Alexandria database"}, "ground_state": {"method": "r²SCAN", "program": "dft", "energy_above_hull_meV_per_atom": 60, "magnetic_order": "none"}, "notes_on_the_results": {"notes": ["The gap of these bands, 0.25 eV, is well under HSE06's with spin–orbit coupling, 0.75, so a light band's mass is probably too light.", "The remaining notes are on the crystal's structure and ground state.", "Another structure of this formula, one built by analogy in space group Cmc2_1, lies 42 meV per atom below the crystal."], "on_the_method": {"known_error": "These bands' gap is far from HSE06's, which our tests don't cover, and a light band's mass can then be off by a factor of two or more."}}, "run_times": {"this_property": ["r²SCAN single point with band energies, 6 runs (20 atoms, 48 k-points): from 14 s (bands at 36 k-points) to 42 s (bands at 320 k-points) on 16 vCPUs (AMD EPYC), summing to 3.2 min.", "BoltzTraP2, band interpolation and Boltzmann transport (20 atoms, 3 bands, 635 irreducible k-points): 13 s on 4 vCPUs (AMD EPYC).", "Together these used 52 vCPU-minutes."]}}